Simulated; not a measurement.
{"formula": "CuCdAlTe3", "space_group": "Cm", "property": "point defect", "of": {"defect": "Mg on Cu's site"}, "method": {"name": "r²SCAN+rVV10 supercell at one k-point, searched from several starting structures in PBEsol, corrected for its size, and set against HSE06's band edges", "program": "VASP 6.6.1, with our DFT code for the band edges and the permittivity, and pydefect 0.10.1 for the correction", "known_error": "Twenty donors' levels were 0.15 eV from measured ones on average, but the seven deeper than 0.1 eV were 0.4 off and the worst 1.4; formation energies were 0.5 eV off for Schottky and Frenkel pairs, nearly all in halides, and a like calculation of neutral oxygen vacancies was 0.8 eV off."}, "notes": ["Charges from +1 to −1 were calculated, in a supercell of 48 atoms whose images lie 10.7 Å apart. There, at one mean-value k-point, away from Γ, VASP relaxed twelve defect structures with PBEsol, and then, with r²SCAN+rVV10, the best at each charge that the defect held. A relaxation stops, often at its first step in the second functional, once it is predicted to gain under 4 meV more in the first or 8 meV in the second, and that gain is counted. One that runs out of steps may have up to 50 meV left. The size correction (after Kumagai and Oba) uses a static permittivity of 10.5 to 10.7 by axis.", "Only the nearest neighbours are listed, so longer bonds may be left out.", "The remaining notes are on the crystal's structure and ground state.", "r²SCAN+rVV10 puts Cu's and Ag's filled d levels too high, so such a compound's gap is typically 0.6 to 1.1 eV too narrow, and can close."], "caution": "Some of these results are doubtful; see the notes after them.", "structure": {"cell": {"a": 14.451, "b": 4.342, "c": 6.21, "beta": 115.33}, "sites": [["Cu", "2a", 0, 0, 0], ["Cd", "2a", 0.3326, 0, 0.3168], ["Al", "2a", 0.6598, 0, 0.6341], ["Te", "2a", 0.1513, 0, 0.8802], ["Te", "2a", 0.5046, 0, 0.2199], ["Te", "2a", 0.8347, 0, 0.606]], "relaxed_in": "r²SCAN+rVV10", "starting_structure": "a calculated one, made by putting other elements into a structure from the Materials Project or the Crystallography Open Database and relaxing it with the learned potential PET-OMat"}, "values": {"host_band_gap_eV": 1.51, "stable_charges": [1, 0], "transition_levels": [{"charges": "+1/0", "above_valence_band_eV": 1.49, "below_conduction_band_eV": 0.02, "kind": "shallow donor"}], "formation_energy_with_fermi_level_at_valence_band_top_eV": {"+1": -0.04, "0": 1.46, "-1": 2.99}, "formation_energy_with_fermi_level_in_mid_gap_eV": 0.72, "growth_for_these_energies": {"favours_the_defect": "most", "chemical_potentials_from_elements_at_0_K_eV": {"Mg": -1.72, "Cu": 0.0}, "in_equilibrium_with": ["the phases into which the crystal would decompose, in its place", "elemental Cu", "solid CdTe from the Materials Project", "solid CuAlTe₂ from the Materials Project", "solid MgTe from the Materials Project", "solid CdAl₂Te₄ from the Materials Project"]}}, "ground_state": {"method": "r²SCAN+rVV10", "program": "our DFT code", "energy_above_hull_meV_per_atom": 16, "magnetic_order": "none"}, "repeats": [{"of": "the study of a defect", "report": ["With r²SCAN+rVV10, our DFT code recomputed the charge states that are stable or nearly so, on VASP's structures, with its own PAW files and elemental energies. The conditions of growth, the permittivity and HSE06's shift of the band edges weren't recomputed. Our DFT code's orbitals weren't examined, so VASP's runs decide which states count, and which of them move with a band edge. VASP's values are in brackets. Counting from the valence-band top, it has (+1/0) shallow, about 0.018 eV from the conduction-band bottom by a hydrogen-like model (shallow, about 0.018 eV from the conduction-band bottom by a hydrogen-like model). The defect's formation energy in mid-gap is 0.68 eV (0.72 eV). A shallow level comes from our DFT code's own mass, but the search for a deeper state wasn't repeated.", "VASP finds no acceptor level, and the states that our DFT code repeated give none. A shallow level is a hydrogen-like estimate from our DFT code's own mass, and the search for a deeper state wasn't repeated."], "run_times": {"this_calculation": ["Our DFT code, r²SCAN+rVV10 single point, 3 runs (48 atoms, 1 k-point): from 29 s (charged cell) to 34 s on 4 vCPUs (AMD EPYC), summing to 93 s.", "pydefect, finite-size charge corrections, 2 runs: 2 to 3 s each on 4 vCPUs (Intel Xeon).", "Our DFT code, r²SCAN+rVV10 single point with band energies, 2 runs (6 atoms, 135 k-points): 15 s (bands at 4 k-points) and 19 s (bands at 26 k-points) on 4 vCPUs (AMD EPYC).", "Together these used 8.8 vCPU-minutes."]}}], "notes_on_the_results": {"notes": ["Aligned by the mean electrostatic potential, HSE06's valence-band top lies 0.43 eV below r²SCAN+rVV10's, and its conduction-band bottom 0.10 eV above r²SCAN+rVV10's, whose gap is 0.98 eV with the supercell's settings. These values leave out spin–orbit coupling, which narrows the ground state's gap by 0.10 eV. Unless it is said below, a deep level stays put while those edges move, so its depth changes by that edge's shift.", "The level (+1/0) is shallow: no deeper state of its electron was found by a search that began in PBEsol, and a hydrogen-like model with a calculated band mass of 0.15 free-electron masses binds it by roughly 0.018 eV. No negative state was found to be stable in the gap (though −1 misses by only 0.02 eV).", "At a charge of +1, it has 4 Te at 2.72 to 2.77 Å, where Cu had 4 Te at 2.55 to 2.59 Å.", "At a charge of −1 it or the atoms near it can rearrange, but the best such structure that was found misses being stable by 0.02 eV where it comes nearest: it has 4 Te at 2.73 to 2.87 Å and 2 Al at 3.10 to 3.13 Å, where Cu had 4 Te at 2.55 to 2.59 Å, and lies 0.3 Å off the site, and 2 Al atoms have moved 1.1 Å towards the defect's site.", "These energies put the crystal 16 meV per atom above its competing phases of other formulas, which is within the functional's error, so it is taken as level with them, which narrows the chemical potentials' range or fixes them.", "At a charge of −1 at least one starting structure didn't settle, or rearranged the whole cell, and is left out.", "With the Fermi level less than 0.04 eV above the valence-band top its energy is below zero, so it would form until it had pushed the Fermi level back."]}, "run_times": {"this_property": ["Our DFT code, r²SCAN single point, 2 runs (6 atoms): 11 s (48 k-points) and 22 s (243 k-points) on 4 vCPUs (AMD EPYC).", "Our DFT code, r²SCAN single point with band energies, 3 runs (6 atoms): from 10 s (48 k-points, bands at 5 k-points) to 23 s (48 k-points, bands at 110 k-points) on 4 vCPUs (AMD EPYC), summing to 46 s.", "Our DFT code, HSE06 single point with band energies (6 atoms, 72 k-points, bands at 1 k-point): 59 s on 16 vCPUs (AMD EPYC).", "Our DFT code, r²SCAN DFPT Γ-point phonons, permittivity and Born charges with their ground state (6 atoms, 135 k-points, further k-points of its own for the field's response): 52 s on 16 vCPUs (AMD EPYC).", "pydefect, finite-size charge corrections, 18 runs: 2 to 4 s each on 4 vCPUs, summing to 45 s.", "Its runs, timed or not, include those on the perfect crystal, and any on an element, but not those behind its hull of competing phases."]}}